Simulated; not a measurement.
{"formula": "CaRhIrAs2", "space_group": "I-4m2", "property": "Mössbauer parameters", "of": {"nucleus": "193Ir"}, "method": {"name": "r²SCAN", "program": "dft", "known_error": "These runs use's own PAW data, which differ from the ground state's."}, "notes": ["Spin–orbit coupling is left out, which can move the gradients at and beside Ir. In our tests it moved some heavy elements' by next to nothing, and Bi's in Bi₂Se₃ by over half."], "structure": {"cell": {"a": 4.021, "c": 11.62}, "sites": [["Ca", "2a", 0, 0, 0], ["Rh", "2c", 0, 0.5, 0.25], ["Ir", "2d", 0, 0.5, 0.75], ["As", "4e", 0, 0, 0.3707]], "relaxed_in": "r²SCAN", "starting_structure": "a calculated one from the Alexandria database"}, "values": {"sites": {"Ir": {"isomer_shift_mm_per_s": -0.65, "quadrupole_splitting_mm_per_s": 0.6, "Vzz_1e21_V_per_m2": 3.86, "asymmetry": 0, "Vzz_axis": "along c"}}}, "ground_state": {"method": "r²SCAN", "program": "dft", "energy_above_hull_meV_per_atom": 73, "magnetic_order": "none"}, "notes_on_the_results": {"notes": ["The parameters are for atoms at rest. Velocities are for the γ ray of 73 keV. The splitting has the sign of eQVzz, for the ground level's tabulated quadrupole moment Q of +751 mb (Stone, IAEA, INDC(NDS)-0833, 2021).", "By Löwdin's projections in the DFT code, Ir's d orbitals hold 8.09 electrons, and dxy + dx²−y² − (dxz + dyz)/2 − dz² is −0.12, with z along the axis of Vzz. These counts move charge from anions to cations, so they compare only between sites with like neighbours, and to about 0.03 electron. A positive imbalance makes Vzz more positive, but uneven p orbitals, which aren't counted, often outweigh it.", "The isomer shift is against Ir metal, from the density at the nucleus by a straight line that is fitted to the measured shifts of 7 sites. So few sites make the known error itself unsure, and five of them are complex ions, which we calculated in salts of our own choice."]}, "run_times": {"this_property": ["r²SCAN single point with electric field gradients (5 atoms, 4,000 k-points): 91 s on 4 vCPUs (Intel Xeon).", "r²SCAN single point with electric field gradients on a coarser k-mesh as a check (5 atoms, 2,048 k-points): 30 s on 4 vCPUs (Intel Xeon).", "r²SCAN single point (5 atoms, 864 k-points): 19 s on 4 vCPUs (AMD EPYC).", "Together these used 9.3 vCPU-minutes."]}}